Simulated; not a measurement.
{"formula": "Ba2MgSb2", "space_group": "Cmc2_1", "property": "band gap under pressure", "method": {"name": "r²SCAN+rVV10, from cells of slightly less and more volume with the shape and atoms relaxed, at 0 K", "program": "dft", "known_error": "In our tests of r²SCAN on nine mostly stiff crystals without moments, the gap's dE/d ln V was on average 1.0 eV from the measured one and its dE/dP 7 meV per GPa, though a soft crystal's error per GPa can be many times that."}, "notes": ["The slopes leave out spin–orbit coupling, which can change them.", "The remaining notes are on the crystal's structure and ground state.", "Without spin–orbit coupling, a narrow gap in r²SCAN+rVV10 of a compound of Sb, Te, Hg or Tl can be too wide as well as too narrow.", "With spin–orbit coupling a gap in r²SCAN+rVV10 is usually too narrow, so it needn't be nearer the real one than the gap without."], "values": {"gap_slope_with_pressure_meV_per_GPa": -38.7, "gap_slope_with_log_volume_eV": 1.24, "least_direct_gap_slope_with_log_volume_eV": 1.05, "hydrostatic_bulk_modulus_GPa": 32.0}, "structure": {"cell": {"a": 4.901, "b": 18.34, "c": 8.477}, "sites": [["Ba", "4a", 0, 0.0351, 0], ["Ba", "4a", 0, 0.2049, 0.3244], ["Mg", "4a", 0, 0.408, 0.1448], ["Sb", "4a", 0, 0.1673, 0.7211], ["Sb", "4a", 0, 0.4393, 0.7956]], "relaxed_in": "r²SCAN+rVV10", "starting_structure": "a calculated one from the Open Quantum Materials Database"}, "ground_state": {"method": "r²SCAN+rVV10", "program": "dft", "energy_above_hull_meV_per_atom": 5, "band_gap_eV": 0.98, "band_gap_with_spin_orbit_eV": 0.84, "magnetic_order": "none"}, "notes_on_the_results": {"notes": ["With 2% less and more volume (steps of 0.02 in ln V), and the shape and atoms relaxed, the pressure changes by +0.66 and −0.61 GPa, which is a bulk modulus of 32.0 GPa. Each 1% of volume changes a by 0.21%, b by 0.32% and c by 0.48%.", "The r²SCAN+rVV10 gap changes by −26 meV when squeezed and by +23 meV when stretched, so dE/d ln V is 1.24 eV and dE/dP is −38.7 meV per GPa.", "The least direct gap changes by −24 meV when squeezed and by +18 meV when stretched, so its dE/d ln V is 1.05 eV and its dE/dP is −32.9 meV per GPa.", "The remaining notes are on the crystal's structure and ground state.", "The crystal lies 5 meV per atom above another structure of this formula, one built by analogy with a form of Ba₂ZnSb₂, in space group Ibam."]}, "run_times": {"this_property": ["r²SCAN+rVV10 relaxation in a fixed cell, 8 runs (10 atoms, 144 k-points): from 12 s (1 step) to 29 s (5 steps) on 16 vCPUs (AMD EPYC), summing to 2.5 min.", "r²SCAN+rVV10 single point with band energies, 3 runs (10 atoms, bands at 18 k-points): from 18 s (24 k-points) to 24 s (60 k-points) on 4 vCPUs (AMD EPYC), summing to 64 s.", "Together these used 45 vCPU-minutes."]}}